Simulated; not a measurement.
{"formula": "Np2O5", "space_group": "C2/c", "property": "band gap", "method": {"name": "HSE06, without phonons or spin–orbit coupling", "program": "dft", "known_error": "We have no test on such magnets, and in our tests on four magnetic dioxides of actinides HSE06 missed the measured gap by 0.3 eV on average."}, "notes": ["Whether the gap is direct is judged in the zone of the magnetic cell, which is 4 times as large as the crystal's primitive cell and folds its bands.", "Spin–orbit coupling, which is left out, splits a partly filled f shell, and may change this gap markedly.", "The remaining notes are on the crystal's structure and ground state.", "A measured crystal that otherwise matches it is reported with a distortion to a lower symmetry, which the calculated one lacks.", "A partly filled 5f shell has several states in r²SCAN, and a calculation can end in one that is up to 0.1 eV per atom above the lowest, with another gap and another ranking of the magnetic orders.", "The ground state's moments on neptunium are the spins alone, without the orbital moments that spin–orbit coupling brings. The real moments on neptunium, and their order, may be quite different, or they may vanish.", "r²SCAN puts the filled 5f levels of neptunium too high and the empty ones too low, so the real gap may be much wider than r²SCAN's, as it was by 1.5 to 2 eV in our tests of three dioxides.", "r²SCAN can choose the wrong magnetic order, or give one to a crystal that really has none."], "caution": "The crystal's structure or ground state is in some doubt; see the notes after the results.", "structure": {"cell": {"a": 9.348, "b": 6.625, "c": 8.14, "beta": 116.15}, "sites": [["Np", "4a", 0, 0, 0], ["Np", "4e", 0, 0.459, 0.25], ["O", "4e", 0, 0.1007, 0.25], ["O", "8f", 0.0101, 0.294, 0.9669], ["O", "8f", 0.2226, 0.4639, 0.3558]], "relaxed_in": "r²SCAN", "starting_structure": "a measured one from the Crystallography Open Database"}, "values": {"band_gap_eV": 3.13, "gap_type": "indirect", "least_direct_gap_eV": 3.2, "band_gap_with_spin_orbit_eV": null}, "ground_state": {"method": "r²SCAN", "program": "dft", "energy_above_hull_meV_per_atom": 0, "band_gap_eV": 1.21, "band_gap_with_spin_orbit_eV": 1.07, "magnetic_order": "antiferromagnetic"}, "notes_on_the_results": {"notes": ["HSE06 with spin–orbit coupling isn't set up here for magnets. The change that the coupling makes in r²SCAN would leave a gap of 2.98 eV, but what it does to this partly filled shell there needn't hold in HSE06.", "The remaining notes are on the crystal's structure and ground state.", "The crystal's relaxation began in space group P2/c with 28 atoms in the primitive cell, and ended within 0.03 Å of the higher symmetry of space group C2/c.", "The ground state's band edges weren't searched for again with spin–orbit coupling, so its gap with that may be too wide."]}, "run_times": {"this_property": ["HSE06 single point with band energies, 2 runs (56 atoms, 8 k-points, bands at 4 k-points, spin-polarised): 45 min to 2.3 h each on 32 vCPUs (AMD EPYC).", "PBEsol+U single point, with its SCF unconverged, 2 runs (56 atoms, 4 k-points, spin-polarised): 5.1 to 11 min each on 4 vCPUs (AMD EPYC).", "PBEsol+U single point (56 atoms, 4 k-points, spin-polarised): 5.6 min on 16 vCPUs (AMD EPYC).", "PBEsol+U single point (56 atoms, 4 k-points, spin-polarised): 2.9 min on 4 vCPUs (AMD EPYC).", "PBEsol+U search for the lowest filling of the orbitals (56 atoms, 4 k-points, spin-polarised, light settings): 14 min on 16 vCPUs (AMD EPYC).", "Together these used 103 vCPU-hours."]}}